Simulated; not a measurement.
{"formula": "CoIn2GeO6", "space_group": "R3", "property": "refractive index and optical absorption", "method": {"name": "r²SCAN+U by independent particles, moved to HSE06's gap, without excitons, local fields, phonons or spin–orbit coupling", "program": "dft", "known_error": "We have no test on magnets, and in our tests on 54 other crystals with direct gaps over 1.2 eV, it missed the refractive index measured below the gap by 3% on average."}, "notes": ["In a magnet one shift for all transitions is crude, and those within an ion's own shell, which colour many such crystals, are missing.", "Spin–orbit coupling, which is left out, may change the gap and this spectrum.", "The onsets share the error of HSE06's gap. In our tests on 44 magnetic insulators of 3d metals, HSE06 missed the measured gap, mostly an edge of absorption, by 0.7 eV on average, and was usually too wide.", "The remaining notes are on the crystal's structure and ground state.", "In our tests on oxides, the gap in r²SCAN with a U missed measured ones by 0.5 eV on average, and was about as often too wide as too narrow.", "r²SCAN+U can choose the wrong magnetic order, or give one to a crystal that really has none."], "values": {"refractive_index_at_long_wavelengths": 2.01, "electronic_permittivity": 4.05, "refractive_index_at_589_nm": 2.06, "refractive_index_at_589_nm_by_polarisation": {"across c": 2.08, "along c": 2.02}, "birefringence_at_long_wavelengths": 0.053, "birefringence_at_589_nm": 0.058, "abbe_number": null, "onset_of_direct_absorption_at_1_per_μm_eV": 3.59, "onset_above_band_gap_eV": 1.02, "onset_of_direct_absorption_at_10_per_μm_eV": 4.5, "direct_absorption_at_589_nm_per_μm": 0, "efficiency_of_an_ideal_solar_cell_0.5_μm_thick_by_direct_absorption_percent": 1.8}, "structure": {"cell": {"a": 5.272, "c": 13.888}, "sites": [["Co", "3a", 0, 0, 0], ["In", "3a", 0, 0, 0.2189], ["In", "3a", 0, 0, 0.7239], ["Ge", "3a", 0, 0, 0.5113], ["O", "9b", 0.0212, 0.7274, 0.6026], ["O", "9b", 0.0478, 0.3387, 0.1101]], "relaxed_in": "r²SCAN+U (U = 2.3 eV on Co)", "starting_structure": "a calculated one from the Alexandria database"}, "ground_state": {"method": "r²SCAN+U", "program": "dft", "energy_above_hull_meV_per_atom": 40, "magnetic_order": "antiferromagnetic"}, "notes_on_the_results": {"notes": ["Every transition is moved up by 0.79 eV, which makes the least direct gap 2.57 eV, as in HSE06. That is also its band gap.", "The transition across r²SCAN+U's least direct gap is weak: its Kane energy 2|p|²/m is 0.03 eV, as a mean over polarisations (0.05 across c and 0.00 along c). The first transition at that point whose mean Kane energy is 1 eV or more lies 1.18 eV higher.", "Direct absorption that is under 1 per μm, but can still matter in a thick piece, begins at the least direct gap of 2.57 eV.", "Some polarisation reaches 1 per μm at 3.49 eV, and at 3.76 eV all of them do, a spread of 0.27 eV. By axis, it is first reached at 3.52 eV across c and 3.76 eV along c.", "Up to 10 eV, the mean ε₂, smoothed by 0.1 eV, has a peak of 3.2 at 6.7 eV.", "The mean index rises by 0.0406 from 656 to 486 nm, for an Abbe number of 26.2, which doesn't count, since the crystal absorbs at or near those wavelengths.", "Sunlight (AM1.5G) offers 5.4 mA/cm² above the band gap of 2.57 eV, of which a film 500 nm thick on a mirror, with no reflection at its front, absorbs 0.9. With only the radiative loss of a perfect absorber with that gap, a film's efficiency would be 1.8%."]}, "run_times": {"this_property": ["HSE06 single point (20 atoms, 32 k-points, spin-polarised): 44 s on 16 vCPUs (AMD EPYC).", "r²SCAN+U single point with independent-particle optics (20 atoms, 216 k-points, 156 bands, k·p interpolation between the k-points, spin-polarised): 11 min on 16 vCPUs (Intel Xeon).", "r²SCAN+U single point with independent-particle optics (20 atoms, 216 k-points, 1 k-point for the optics, 38 empty bands, spin-polarised): 3.2 min on 16 vCPUs (AMD EPYC).", "Together these used 4.1 vCPU-hours."]}}